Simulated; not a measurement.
{"series": "O on C in 4H-SiC", "what_changes": "the dopant's concentration, and with it the shape of its ordered array", "about": "These values are gathered from the members' own records, and the series may have further members that aren't given here. A pair of members is compared in the methods that have both. The methods disagree on it if two put it in opposite orders, each by more than any stated margin, and it's otherwise too close to tell if one is within that margin. Signs are counted likewise. A percentage is null where the mean size is within the margin. Agreement between methods doesn't show that they're right.", "quantities": [{"quantity": "free electrons for each dopant, with holes negative", "methods_and_checks": ["Plane-wave PAW calculations in VASP 6.6.1 (our patched build) of ordered supercells with the undoped lattice, on r²SCAN's structures (with rVV10 in a layered host), with no spin–orbit coupling. Our own script unfolds their bands onto the host's."], "members": [{"member": "1.56% of the C sites (7.6×10²⁰ cm⁻³)", "note": "It takes the site C 2a, beside 4 Si (quasi-cubic). It lowers its site's symmetry to the point group m. Another site or form lies close, and the other methods might prefer it. In HSE06, r²SCAN and LAK a band edge isn't well defined. In TASK other states lie between the host's edges, so the cell's own gap is narrower.", "HSE06": 0.0, "r²SCAN": 0.0, "TASK": 0.0, "LAK": 0.0}, {"member": "2.78% of the C sites (1.3×10²¹ cm⁻³)", "note": "It takes the site C 2a, beside 4 Si (quasi-cubic). It lowers its site's symmetry to the point group m. Another site or form lies close, and the other methods might prefer it. In HSE06, r²SCAN, TASK and LAK other states lie between the host's edges, so the cell's own gap is narrower.", "HSE06": 0.0, "r²SCAN": 0.0, "TASK": 0.0, "LAK": 0.0}, {"member": "6.25% of the C sites (3.0×10²¹ cm⁻³)", "note": "It takes the site C 2b, beside 4 Si (hexagonal). It lowers its site's symmetry to the point group m. The dopant's neighbours lie only 2.28 Å from the next dopant's, so this structure and its levels may be peculiar to this array. Another site or form lies close, and the other methods might prefer it. In HSE06, r²SCAN, TASK and LAK a band edge isn't well defined.", "HSE06": 0.0, "r²SCAN": 0.0, "TASK": 0.0, "LAK": 0.0}], "agreement": {"margin": 0.15, "all methods": {"on_each_member's_sign": {"agree": 0, "disagree": 0, "too_close_to_tell": 3}, "on_each_pair's_order": {"agree": 0, "disagree": 0, "too_close_to_tell": 3}}, "r²SCAN against HSE06": {"on_each_member's_sign": {"agree": 0, "disagree": 0, "too_close_to_tell": 3}, "on_each_pair's_order": {"agree": 0, "disagree": 0, "too_close_to_tell": 3}, "mean_difference": 0.0, "mean_absolute_difference_as_percent_of_the_mean_size": null, "mean_absolute_difference_in_changes_between_members_as_percent_of_their_mean_size": null}, "TASK against HSE06": {"on_each_member's_sign": {"agree": 0, "disagree": 0, "too_close_to_tell": 3}, "on_each_pair's_order": {"agree": 0, "disagree": 0, "too_close_to_tell": 3}, "mean_difference": 0.0, "mean_absolute_difference_as_percent_of_the_mean_size": null, "mean_absolute_difference_in_changes_between_members_as_percent_of_their_mean_size": null}, "LAK against HSE06": {"on_each_member's_sign": {"agree": 0, "disagree": 0, "too_close_to_tell": 3}, "on_each_pair's_order": {"agree": 0, "disagree": 0, "too_close_to_tell": 3}, "mean_difference": 0.0, "mean_absolute_difference_as_percent_of_the_mean_size": null, "mean_absolute_difference_in_changes_between_members_as_percent_of_their_mean_size": null}}}, {"quantity": "the gap between the cell's own filled and empty bands, at the undoped lattice, in eV", "methods_and_checks": ["Plane-wave PAW calculations in VASP 6.6.1 (our patched build) of ordered supercells with the undoped lattice, on r²SCAN's structures (with rVV10 in a layered host), with no spin–orbit coupling. Our own script unfolds their bands onto the host's. It's over the k-points that were run, and counts the dopant's own bands. It's negative where they overlap, and isn't given where the carriers are clearly free or a band is partly filled."], "members": [{"member": "1.56% of the C sites (7.6×10²⁰ cm⁻³)", "note": "It takes the site C 2a, beside 4 Si (quasi-cubic). It lowers its site's symmetry to the point group m. Another site or form lies close, and the other methods might prefer it. In HSE06, r²SCAN and LAK a band edge isn't well defined. In TASK other states lie between the host's edges, so the cell's own gap is narrower.", "HSE06": 2.022, "r²SCAN": 1.537, "TASK": 1.771, "LAK": 1.851}, {"member": "2.78% of the C sites (1.3×10²¹ cm⁻³)", "note": "It takes the site C 2a, beside 4 Si (quasi-cubic). It lowers its site's symmetry to the point group m. Another site or form lies close, and the other methods might prefer it. In HSE06, r²SCAN, TASK and LAK other states lie between the host's edges, so the cell's own gap is narrower.", "HSE06": 1.811, "r²SCAN": 1.313, "TASK": 1.533, "LAK": 1.607}, {"member": "6.25% of the C sites (3.0×10²¹ cm⁻³)", "note": "It takes the site C 2b, beside 4 Si (hexagonal). It lowers its site's symmetry to the point group m. The dopant's neighbours lie only 2.28 Å from the next dopant's, so this structure and its levels may be peculiar to this array. Another site or form lies close, and the other methods might prefer it. In HSE06, r²SCAN, TASK and LAK a band edge isn't well defined.", "HSE06": 1.161, "r²SCAN": 0.762, "TASK": 1.037, "LAK": 1.101}], "agreement": {"margin": 0.01, "all methods": {"on_each_member's_sign": {"agree": 3, "disagree": 0}, "on_each_pair's_order": {"agree": 3, "disagree": 0}}, "r²SCAN against HSE06": {"on_each_member's_sign": {"agree": 3, "disagree": 0}, "on_each_pair's_order": {"agree": 3, "disagree": 0}, "mean_difference": -0.461, "mean_absolute_difference_as_percent_of_the_mean_size": 27.7, "mean_absolute_difference_in_changes_between_members_as_percent_of_their_mean_size": 11.5}, "TASK against HSE06": {"on_each_member's_sign": {"agree": 3, "disagree": 0}, "on_each_pair's_order": {"agree": 3, "disagree": 0}, "mean_difference": -0.218, "mean_absolute_difference_as_percent_of_the_mean_size": 13.1, "mean_absolute_difference_in_changes_between_members_as_percent_of_their_mean_size": 17.9}, "LAK against HSE06": {"on_each_member's_sign": {"agree": 3, "disagree": 0}, "on_each_pair's_order": {"agree": 3, "disagree": 0}, "mean_difference": -0.145, "mean_absolute_difference_as_percent_of_the_mean_size": 8.7, "mean_absolute_difference_in_changes_between_members_as_percent_of_their_mean_size": 16.7}}}, {"quantity": "the change in the gap between the host's band edges, at the undoped lattice, in eV", "methods_and_checks": ["Plane-wave PAW calculations in VASP 6.6.1 (our patched build) of ordered supercells with the undoped lattice, on r²SCAN's structures (with rVV10 in a layered host), with no spin–orbit coupling. Our own script unfolds their bands onto the host's. None of these functionals has the carriers' dynamical screening, which narrows a real doped crystal's gap, and only the hybrid has part of their exchange. The gap's narrowing by carriers missed our check: for Si in β-Ga₂O₃ and Zn in GaAs, HSE06 gave only about 12% of that inferred from measurements, and the meta-GGAs about 5%. For 11 isovalent dopants in tetrahedral hosts and In₂O₃, HSE06's change of gap, with the lattice free, always had the measured sign, and a median error of 0.02 eV, or 18% (15 to 34% in the meta-GGAs). It missed our check on the differences between one host's dopants. The array's shape matters. For 147 dopants in two shapes of cell, scaled to one concentration, r²SCAN's change of gap differed by a median of 0.012 eV (28% of it), and for one in ten by over 0.04 eV, or more than its own size. The edges are the host's own, at Γ and at M, and each is the mean of any states that the dopant splits, at one k-point of the cell. Its own states, a split-off one or another valley may lie further into the gap."], "members": [{"member": "1.56% of the C sites (7.6×10²⁰ cm⁻³)", "note": "It takes the site C 2a, beside 4 Si (quasi-cubic). It lowers its site's symmetry to the point group m. Another site or form lies close, and the other methods might prefer it. In HSE06, r²SCAN and LAK a band edge isn't well defined. In TASK other states lie between the host's edges, so the cell's own gap is narrower.", "TASK": 0.075}, {"member": "2.78% of the C sites (1.3×10²¹ cm⁻³)", "note": "It takes the site C 2a, beside 4 Si (quasi-cubic). It lowers its site's symmetry to the point group m. Another site or form lies close, and the other methods might prefer it. In HSE06, r²SCAN, TASK and LAK other states lie between the host's edges, so the cell's own gap is narrower.", "HSE06": 0.071, "r²SCAN": 0.065, "TASK": 0.066, "LAK": 0.043}, {"member": "6.25% of the C sites (3.0×10²¹ cm⁻³)", "note": "It takes the site C 2b, beside 4 Si (hexagonal). It lowers its site's symmetry to the point group m. The dopant's neighbours lie only 2.28 Å from the next dopant's, so this structure and its levels may be peculiar to this array. Another site or form lies close, and the other methods might prefer it. In HSE06, r²SCAN, TASK and LAK a band edge isn't well defined."}]}, {"quantity": "the change in the gap once the lattice is free, in eV", "methods_and_checks": ["Plane-wave PAW calculations in VASP 6.6.1 (our patched build) of ordered supercells with the undoped lattice, on r²SCAN's structures (with rVV10 in a layered host), with no spin–orbit coupling. Our own script unfolds their bands onto the host's. None of these functionals has the carriers' dynamical screening, which narrows a real doped crystal's gap, and only the hybrid has part of their exchange. The gap's narrowing by carriers missed our check: for Si in β-Ga₂O₃ and Zn in GaAs, HSE06 gave only about 12% of that inferred from measurements, and the meta-GGAs about 5%. For 11 isovalent dopants in tetrahedral hosts and In₂O₃, HSE06's change of gap, with the lattice free, always had the measured sign, and a median error of 0.02 eV, or 18% (15 to 34% in the meta-GGAs). It missed our check on the differences between one host's dopants. The array's shape matters. For 147 dopants in two shapes of cell, scaled to one concentration, r²SCAN's change of gap differed by a median of 0.012 eV (28% of it), and for one in ten by over 0.04 eV, or more than its own size. The edges are the host's own, at Γ and at M, and each is the mean of any states that the dopant splits, at one k-point of the cell. Its own states, a split-off one or another valley may lie further into the gap. To that is added the undoped host's change of gap, in r²SCAN, under the strain that would free the doped cell."], "members": [{"member": "1.56% of the C sites (7.6×10²⁰ cm⁻³)", "note": "It takes the site C 2a, beside 4 Si (quasi-cubic). It lowers its site's symmetry to the point group m. Another site or form lies close, and the other methods might prefer it. In HSE06, r²SCAN and LAK a band edge isn't well defined. In TASK other states lie between the host's edges, so the cell's own gap is narrower.", "TASK": 0.068}, {"member": "2.78% of the C sites (1.3×10²¹ cm⁻³)", "note": "It takes the site C 2a, beside 4 Si (quasi-cubic). It lowers its site's symmetry to the point group m. Another site or form lies close, and the other methods might prefer it. In HSE06, r²SCAN, TASK and LAK other states lie between the host's edges, so the cell's own gap is narrower.", "HSE06": 0.056, "r²SCAN": 0.05, "TASK": 0.051, "LAK": 0.028}, {"member": "6.25% of the C sites (3.0×10²¹ cm⁻³)", "note": "It takes the site C 2b, beside 4 Si (hexagonal). It lowers its site's symmetry to the point group m. The dopant's neighbours lie only 2.28 Å from the next dopant's, so this structure and its levels may be peculiar to this array. Another site or form lies close, and the other methods might prefer it. In HSE06, r²SCAN, TASK and LAK a band edge isn't well defined."}]}, {"quantity": "the lattice's mean linear strain over the dopants' density, in Å³", "methods_and_checks": ["r²SCAN in VASP 6.6.1 (our patched build): the stress of an ordered supercell, relaxed at the undoped lattice, over the host's stiffness. Against measured lattices, for 17 dopants in Si, Ge, diamond, GaAs, GaSb and two oxides, the median error in the strain over the dopants' density was 0.25 Å³, or 9%, with every sign right, which passed our check. In those oxides, Nb's in SrTiO₃ was 1% too large, and Sn's in In₂O₃ 37% too small. It has no layered host."], "members": [{"member": "1.56% of the C sites (7.6×10²⁰ cm⁻³)", "note": "It takes the site C 2a, beside 4 Si (quasi-cubic). It lowers its site's symmetry to the point group m. Another site or form lies close, and the other methods might prefer it. In HSE06, r²SCAN and LAK a band edge isn't well defined. In TASK other states lie between the host's edges, so the cell's own gap is narrower.", "r²SCAN": 0.94}, {"member": "2.78% of the C sites (1.3×10²¹ cm⁻³)", "note": "It takes the site C 2a, beside 4 Si (quasi-cubic). It lowers its site's symmetry to the point group m. Another site or form lies close, and the other methods might prefer it. In HSE06, r²SCAN, TASK and LAK other states lie between the host's edges, so the cell's own gap is narrower.", "r²SCAN": 0.98}, {"member": "6.25% of the C sites (3.0×10²¹ cm⁻³)", "note": "It takes the site C 2b, beside 4 Si (hexagonal). It lowers its site's symmetry to the point group m. The dopant's neighbours lie only 2.28 Å from the next dopant's, so this structure and its levels may be peculiar to this array. Another site or form lies close, and the other methods might prefer it. In HSE06, r²SCAN, TASK and LAK a band edge isn't well defined.", "r²SCAN": 1.27}]}]}